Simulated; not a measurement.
{"formula": "Sc8P3OS4", "space_group": "R-3m", "property": "Bader charges", "method": {"name": "r²SCAN, with Bader's analysis of the density", "program": "our DFT code", "known_error": "In our tests on over 100 crystals, our DFT code's and VASP's mean charges of an element differed by 0.01 e in the median, and by about 0.3 e at most, in perchlorates, where our DFT code's match a calculation with all the electrons."}, "notes": ["Sites are numbered by element in the order of the structure's list, and are given only where an element's atoms differ by 0.05 e or more.", "A Bader charge is not an oxidation state: in a salt it's usually smaller, and in an alloy it also counts how the atoms share the space.", "Our own script averages the atoms' charges, and gives any maximum of the density on a bond between two like atoms of a non-metal or metalloid to those atoms.", "Electrons between the atoms, as in an electride, count as an atom's unless the density has a maximum there."], "values": {"mean_charges_e": {"Sc": 1.67, "P": -1.92, "O": -1.55, "S": -1.52}, "charges_of_unlike_sites_e": {"S1": -1.45, "S2": -1.54}, "mean_basin_volumes_Å3": {"Sc": 10.6, "P": 25.7, "O": 15.9, "S": 24.9}}, "structure": {"cell": {"a": 7.29, "c": 18.073}, "sites": [["Sc", "6c", 0, 0, 0.2469], ["Sc", "18h", 0.16, 0.84, 0.5765], ["P", "9d", 0.5, 0, 0.5], ["O", "3b", 0, 0, 0.5], ["S", "3a", 0, 0, 0], ["S", "9e", 0.5, 0, 0]], "relaxed_in": "r²SCAN", "starting_structure": "a calculated one from the Alexandria database"}, "ground_state": {"method": "r²SCAN", "program": "our DFT code", "energy_above_hull_meV_per_atom": 89, "magnetic_order": "none"}, "run_times": {"this_property": ["Our DFT code, r²SCAN single point with Bader charges (16 atoms, 9×9×9 k-mesh): 16 s on 16 vCPUs (AMD EPYC)."]}}